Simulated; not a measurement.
{"series": "Interstitial Cu at the dislocations of AlSb", "what_changes": "the dislocation", "about": "These values are gathered from the members' own records, and the series may have further members that aren't given here. A pair of members is compared in the methods that have both. The methods disagree on it if two put it in opposite orders, each by more than any stated margin, and it's otherwise too close to tell if one is within that margin. Signs are counted likewise. A percentage is null where the mean size is within the margin. Agreement between methods doesn't show that they're right.", "quantities": [{"quantity": "the binding energy at the best place found, with the Fermi level at mid-gap unless a note says otherwise, in eV (positive for attraction)", "methods_and_checks": ["Plane-wave PAW DFT, on periodic arrays of dislocations 1 to 4 nm apart. r²SCAN relaxed the structures, and the other methods are single points. This kind of calculation missed its small check against measurements. In Si, r²SCAN binds neutral O 44% and neutral B 90% more strongly than measured, and neutral Au 53% more weakly, though measurements average over sites. A weaker check of sites, mostly against images of nitride alloys, passed with 9 of 10: in eight cases in GaN, AlN and diamond (four from one experiment) r²SCAN puts the solute on the observed side of the core, as its size alone would, and in GaN it picks the dislocation that gathers more Al, but not the one that gathers more Mg. Binding energies in other hosts, and the charge levels, are unchecked."], "members": [{"member": "30° Shockley partial (Al core)", "note": "Its charge is +1 at the core and +1 in the perfect crystal. Its record lists doubts.", "r²SCAN": 0.48, "HSE06": 0.48, "dielectric-dependent r²SCAN hybrid": 0.49}, {"member": "30° Shockley partial (Sb core)", "note": "Its charge is −1 at the core and +1 in the perfect crystal. Its record lists doubts.", "r²SCAN": 1.34, "HSE06": 1.19, "dielectric-dependent r²SCAN hybrid": 1.32}, {"member": "90° Shockley partial (Al core; double period)", "note": "Its charge is +1 at the core and +1 in the perfect crystal. Its record lists doubts.", "r²SCAN": 0.89, "dielectric-dependent r²SCAN hybrid": 0.89}, {"member": "90° Shockley partial (Sb core; double period)", "note": "Its charge is −1 at the core and +1 in the perfect crystal. Its Fermi level is 40% of the way up the gap. Its record lists doubts."}]}]}